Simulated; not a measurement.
{"formula": "BaFe(PO4)2", "space_group": "C2/m", "property": "magnetic ordering temperature, exchange couplings and magnons", "method": {"name": "r²SCAN linear response, with a classical Monte Carlo", "program": "The DFT code and UppASD 6.0.2"}, "notes": ["These values belong to the calculated collinear order, which may well not be the real one, and another order would have others.", "The spins are turned slightly, with all the electrons free to relax, and the energy is mapped on E = −Σ J e·e over pairs of unit vectors, so a positive J favours parallel spins.", "The response leaves out the U with which the crystal was relaxed.", "The Curie–Weiss temperature is much rougher than an ordering temperature, and can have the wrong sign where couplings compete.", "A coupling's neighbours are the number of such pairs that an atom of its first site has, on average.", "The remaining notes are on the crystal's structure and ground state.", "r²SCAN+U can choose the wrong magnetic order, or give one to a crystal that really has none."], "caution": "Some of these results are doubtful; see the notes after them.", "values": {"curie_temperature_K": 121, "mean_field_temperature_K": 206, "curie_weiss_temperature_K": 206, "model_keeps_the_order": true, "magnon_bandwidth_meV": 41, "spin_wave_stiffness_meV_Å2": 70, "exchange_stiffness_pJ_per_m": 0.7, "mean_spins_with_what_they_induce_μB": {"Fe": 4.0}, "chief_couplings": [{"pair": "Fe–Fe", "distance_Å": 4.79, "neighbours": 4, "J_meV": 9.5}, {"pair": "Fe–Fe", "distance_Å": 5.24, "neighbours": 2, "J_meV": 8.0}, {"pair": "Fe–Fe", "distance_Å": 8.82, "neighbours": 4, "J_meV": -0.32}, {"pair": "Fe–Fe", "distance_Å": 9.45, "neighbours": 4, "J_meV": 0.07}]}, "structure": {"cell": {"a": 8.015, "b": 5.238, "c": 7.75, "beta": 95.85}, "sites": [["Ba", "2a", 0, 0, 0], ["Fe", "2c", 0, 0, 0.5], ["P", "4i", 0.3752, 0, 0.7008], ["O", "4i", 0.2374, 0, 0.5491], ["O", "4i", 0.3155, 0, 0.881], ["O", "8j", 0.0149, 0.2593, 0.3144]], "relaxed_in": "r²SCAN+U (U = 2.5 eV on Fe)", "starting_structure": "a calculated one, made by putting other elements into a structure from the Materials Project or the Crystallography Open Database and relaxing it with the learned potential PET-OMat"}, "ground_state": {"method": "r²SCAN+U", "program": "dft", "energy_above_hull_meV_per_atom": 57, "magnetic_order": "ferromagnetic", "kind_of_order_is_decided_in_this_method": false}, "notes_on_the_results": {"notes": ["An oxide or a halide without a gap is often a false metal, whose couplings can be far from the real crystal's.", "In this calculation it is a metal.", "All of one atom's couplings add up to: Fe +53.3 meV. The model fades them out between 12 and 24 Å, and each sum is of the faded ones, though the chief couplings are given whole.", "In the model this order is stable against every small turn, so no spiral, canting or other order lies lower.", "The magnons are from linear spin-wave theory without anisotropy. Their stiffness is the geometric mean of three principal values that run from 16 to 150 meV Å². The higher magnons would be broadened by the electrons' spin flips.", "The response is on a k-mesh of 605 points, with a smearing of 0.1 eV.", "A metal's distant couplings converge slowly. In our test on 142 metals of up to 16 atoms, by the force theorem, a k-mesh 1.5 times as fine, with the couplings faded out by 36 Å, changed the mean-field temperature by a median 1%. It changed those stiffnesses and magnon speeds that we would give as values by a median 3%, and one in ten by over 14%, and it reversed the order's stability against small turns in 9 of the metals.", "The remaining notes are on the crystal's structure and ground state.", "The magnetic order is undecided, since the lowest states are too close to rank with confidence.", "The ground state's Fermi level lies about 0.3 eV below a gap of about 2.1 eV, with 1 hole between them for every 12 atoms.", "The crystal comes out as a metal with its U, which suits insulators: a U favours moments, and an order of charges or orbitals that would open a gap can be missed."]}, "run_times": {"this_property": ["r²SCAN single point (12 atoms, 96 k-points, spin-polarised, light settings): 24 s on 4 vCPUs (AMD EPYC).", "r²SCAN single point with exchange couplings (12 atoms, 605 k-points, spin-polarised): 7.7 min on 4 vCPUs (Intel Xeon).", "UppASD, classical Heisenberg Monte Carlo temperature scan with the model's ground state and spin waves (1 spin and 178 couplings per cell, supercells of some thousands of spins): 2.0 min on 2 vCPUs (Intel Xeon).", "Together these used 37 vCPU-minutes."]}}